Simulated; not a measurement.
{"formula": "SrGe2", "space_group": "P-3m1", "property": "relaxed structure and ground state", "method": {"name": "LAK", "program": "VASP 6.6.1", "in_general": "The crystal is relaxed with density functional theory in VASP, a plane-wave PAW code, using LAK, a meta-GGA functional, with spin. DFT starts from a learned potential's guess (PET-MAD or PET-OMat) where that lies near the starting structure, and from the starting structure too where the guess goes far. A few collinear magnetic orders are tried wherever a moment survives, and the relaxation keeps the starting symmetry unless such an order lowers it. All this is at 0 K, for perfectly ordered crystals, without zero-point energy, spin–orbit coupling, a Hubbard U or long-range dispersion forces. VASP gives the energies, forces and stresses, and our own optimiser moves the atoms and the cell, with the stress corrected for the finite cutoff."}, "structure": {"cell": {"a": 4.164, "c": 5.293}, "sites": [["Sr", "1a", 0, 0, 0], ["Ge", "2d", "1/3", "2/3", 0.4034]], "relaxed_in": "LAK", "starting_structure": "a measured one from the Crystallography Open Database", "before_relaxation": {"space_group": "P-3m1", "cell": {"a": 4.104, "c": 5.165}, "sites": [["Sr", "1a", 0, 0, 0], ["Ge", "2d", "1/3", "2/3", 0.406]]}}, "values": {"volume_Å3_per_atom": 26.5, "density_g_per_cm3": 4.86, "formation_energy_eV_per_atom": -0.451, "band_gap_eV": 0.0, "magnetic_order": "none"}, "measured": ["Measured at an unlisted temperature: a = 4.104 Å and c = 5.165 Å (Zeitschrift für Naturforschung B 34, 524, 1979; COD 7221212). That crystal was made under high pressure. The relaxed volume is 5.5% larger. In the measured cell, the relaxed fractional coordinates put every atom within 0.02 Å of its measured place."], "notes_on_the_results": {"notes": ["Relaxed SrGe₂: space group P-3m1, 3 atoms in the primitive cell, 26.50 Å³ per atom, 4.86 g/cm³", "Neighbours: Sr has 6 Ge at 3.22 Å [octahedron, angles 81 to 99°]. Ge has 3 Ge at 2.61 Å and 3 Sr at 3.22 Å.", "Formation energy: −0.451 eV per atom, from fcc Sr (space group Fm-3m) and Ge (space group Fd-3m).", "Magnetism: no moments survive from a start with parallel spins.", "Band gap (LAK): none, as the valence and conduction bands overlap, by at least 0.20 eV. The density of states at the Fermi level, averaged over about 0.1 eV, is 0.06 per eV per atom."]}, "run_times": {"this_calculation": ["VASP, LAK single point, 2 runs (3 atoms): 30 s (72 k-points, spin-polarised, light settings) and 45 s (288 k-points) on 4 vCPUs (Intel Xeon).", "The learned potential PET-OMat, finite-difference Hessian to precondition DFT's relaxation, 2 runs (3 atoms): 9 to 10 s each on 4 vCPUs (Intel Xeon).", "VASP, LAK relaxation, 2 runs (3 atoms, 3 steps): 1.9 min (144 k-points) and 2.4 min (288 k-points) on 4 vCPUs (Intel Xeon).", "VASP, LAK single point with band energies (3 atoms, 288 k-points, bands at 855 k-points): 11 min on 4 vCPUs (Intel Xeon).", "Together these used 68 vCPU-minutes."]}}